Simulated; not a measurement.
{"material": "Cr(110) on YTaO₄(−111) (M′-fergusonite structure)", "family": "metal films on oxides and halides", "design": {"metal": "Cr(110)", "substrate": "YTaO4(-111)"}, "interface": "Cr(110) on YTaO₄(−111) (M′-fergusonite structure)", "metal_structure": "bcc", "model": "A clean film on a clean face, at 0 K. It is strained to a common cell with at least six of its atoms to a layer, and never to a smaller one or a multiple of that, even where the two lattices match, so it usually meets the face at many different sites. The work of adhesion is the work to part them, or twice the metal's surface energy if that is less. The contact angle follows from it by the Young–Dupré equation.", "method": "r²SCAN+rVV10 with PAW at 450 eV, in our DFT code. The learned potential PET-MAD searched for the face's reconstruction and the film's placing, and DFT relaxed the lowest that it found, with the ceramic's lower half held and the film's outer layers rigid. There is no dipole correction. Each material's crystal and surface energy, and an insulator's band edges, were calculated once beforehand, and aren't among this design's timed runs.", "check_against_measurements": {"summary": "The work of adhesion was compared with published wetting, mostly read at second hand (Harding 1970, Ogino 1973, Li 1992, Gladkikh 2015, and others). Nearly all is of liquid drops, whose works were divided by 0.78, the median ratio of the liquids' measured tensions to the calculated surface energies. On 46 pairs, changes were 0.73 J/m² off, against 0.84 for predicting none, but changes of substrate alone were no better than predicting none, and Fe, Co and Ni on silica came out about 1 J/m² too low. So the least change is supported only for a change of metal. A single contact angle, fitted to all pairs, does better, at 0.60. Pairs that reacted in the laboratory were left out, though some are allowed here, such as Ti on MgO. The angle was not scored, and the height and the barrier are unchecked. Three pairs that were found later, on Y₂O₃ and BaTiO₃, were missed by 0.4 to 0.6 J/m², and leave those figures nearly as they are. Only 16 of the listed crystals were compared, so the rest are unchecked, as are films of Sb, Bi and compounds.", "properties": {"work of adhesion": {"bar": "missed, with an error in a change of 0.73 J/m² where at most 0.45 was allowed, and 73% of signs right where 80% were needed", "least_change_taken_as_resolved": "0.8 J/m²"}}, "failed": {"a work of adhesion's change between two substrates": "an error in a change of 0.68 J/m², against a bar of 0.45 and 0.60 for predicting no change"}}, "warnings": ["This method makes chromium far too magnetic, with 2.4 to 2.8 μB inside test films and a lattice constant of 2.945 Å in our DFT code, and 2.7 μB and 2.950 Å for the crystal in VASP, against a measured 0.62 μB and 2.884 Å (as quoted by Harris-Lee et al. 2021, arXiv:2103.02532). Held nonmagnetic, in cells of other strains, its surface energy was a quarter higher, and its work to part about 0.1 J/m² higher on three oxides and 1.0 higher on one nitride. So its values needn't be real chromium's.", "The pair was screened for reactions by a potential with no spin, which can miss this metal's.", "There is no Hubbard U, and no spin unless the metal is a magnet, so electrons that pass to the oxide's cations are poorly described."], "work_of_adhesion_J_per_m2": 1.52, "work_to_part_J_per_m2": 1.52, "work_to_part_before_sides_relax_J_per_m2": 2.59, "work_to_part_by_PET_MAD_J_per_m2": 1.55, "given_back_as_sides_relax_J_per_m2": {"film": 0.14, "ceramic": 0.93}, "contact_angle_degrees": 121, "metal_surface_energy_J_per_m2": 3.13, "ceramic_surface_energy_mean_of_both_faces_J_per_m2": 1.17, "first_layer_above_highest_ceramic_atom_angstrom": 1.3, "first_layer_to_nearest_ceramic_atom": {"Cr–O": {"least_angstrom": 1.98, "mean_angstrom": 2.25, "film_atoms": 22, "film_atoms_near_the_least": 16, "near_means_within_angstrom": 0.35}, "Cr–Ta": {"least_angstrom": 2.81, "mean_angstrom": 3.38, "film_atoms": 22, "film_atoms_near_the_least": 9, "near_means_within_angstrom": 0.35}, "Cr–Y": {"least_angstrom": 2.99, "mean_angstrom": 3.45, "film_atoms": 22, "film_atoms_near_the_least": 11, "near_means_within_angstrom": 0.35}}, "in_the_top_angstrom_of_a_cell_of_the_bare_face": "4 O", "area_angstrom2": 138.6, "film_principal_strains": [0.0401, -0.0124], "angle_as_laid_between_film_shortest_in_plane_bond_and_face_shortest_repeat_degrees": 44.5, "k_mesh": [3, 2, 1], "electron_barrier_with_HSE06_edges_eV": 1.19, "ceramic_HSE06_gap_on_its_mesh_eV": 5.75, "barrier_range_over_the_middle_atoms_eV": 0.54, "barrier_definition": "The bulk's HSE06 conduction edge, lined up on the electrostatic potential at the slab's middle atoms, less the slab's r²SCAN+rVV10 Fermi level. The range is the span of those atoms' line-ups. That span is between single sites of a thin, relaxed slab, and isn't the mean's error. In 173 test designs the innermost atoms alone moved the mean by at most about 0.25 eV.", "bulk_HSE06_and_r2SCAN_edges_seconds_on_16_CPUs": 59, "crystals": ["YTaO₄ is indexed in P2/c, with a = 5.103 Å, b = 5.430 Å, c = 5.291 Å, β = 96.4°, as DFT relaxed it. It started from the Crystallography Open Database's entry 1535553, which PET-MAD relaxed first."], "structure_relaxed_by_PET_MAD": {"cell_angstrom": [[10.249, 6.67, 0.0], [-10.532, 6.67, 0.0], [0.0, 0.0, 26.967]], "elements": ["O", "O", "O", "O", "O", "O", "O", "O", "O", "O", "O", "O", "Ta", "Ta", "Ta", "Y", "Y", "Y", "Y", "Y", "Y", "Ta", "Ta", "Ta", "O", "O", "O", "O", "O", "O", "O", "O", "O", "O", "O", "O", "O", "O", "O", "O", "O", "O", "O", "O", "O", "O", "O", "O", "Ta", "Ta", "Ta", "Y", "Y", "Y", "Y", "Y", "Y", "Ta", "Ta", "Ta", "O", "O", "O", "O", "O", "O", "O", "O", "O", "O", "O", "O", "O", "O", "O", "O", "O", "O", "O", "O", "O", "O", "O", "O", "Ta", "Ta", "Ta", "Y", "Y", "Y", "Y", "Y", "Y", "Ta", "Ta", "Ta", "O", "O", "O", "O", "O", "O", "O", "O", "O", "O", "O", "O", "Cr", "Cr", "Cr", "Cr", "Cr", "Cr", "Cr", "Cr", "Cr", "Cr", "Cr", "Cr", "Cr", "Cr", "Cr", "Cr", "Cr", "Cr", "Cr", "Cr", "Cr", "Cr", "Cr", "Cr", "Cr", "Cr", "Cr", "Cr", "Cr", "Cr", "Cr", "Cr", "Cr", "Cr", "Cr", "Cr", "Cr", "Cr", "Cr", "Cr", "Cr", "Cr", "Cr", "Cr", "Cr", "Cr", "Cr", "Cr", "Cr", "Cr", "Cr", "Cr", "Cr", "Cr", "Cr", "Cr", "Cr", "Cr", "Cr", "Cr", "Cr", "Cr", "Cr", "Cr", "Cr", "Cr", "Cr", "Cr", "Cr", "Cr", "Cr", "Cr", "Cr", "Cr", "Cr", "Cr", "Cr", "Cr", "Cr", "Cr", "Cr", "Cr", "Cr", "Cr", "Cr", "Cr", "Cr", "Cr"], "positions_angstrom": [[-8.37, 6.025, 5.5], [5.484, 6.025, 5.5], [-1.443, 6.025, 5.5], [-4.547, 6.428, 5.918], [9.308, 6.428, 5.918], [2.38, 6.428, 5.918], [0.876, 8.826, 5.817], [-6.051, 8.826, 5.817], [-2.446, 2.156, 5.817], [3.678, 9.265, 6.27], [-3.249, 9.265, 6.27], [0.356, 2.596, 6.27], [0.538, 12.049, 6.612], [4.143, 5.379, 6.612], [-2.784, 5.379, 6.612], [-1.149, 8.42, 6.638], [2.456, 1.751, 6.638], [5.778, 8.42, 6.638], [-6.313, 4.918, 6.705], [7.542, 4.918, 6.705], [0.614, 4.918, 6.705], [2.235, 8.125, 6.784], [-4.692, 8.125, 6.784], [-1.087, 1.455, 6.784], [-0.88, 10.684, 6.606], [2.725, 4.014, 6.606], [-4.202, 4.014, 6.606], [1.849, 11.113, 7.593], [5.454, 4.443, 7.593], [-1.473, 4.443, 7.593], [-2.823, 6.965, 7.666], [-9.751, 6.965, 7.666], [4.104, 6.965, 7.666], [0.487, 7.014, 7.735], [-6.441, 7.014, 7.735], [7.414, 7.014, 7.735], [2.16, 8.555, 8.756], [-4.767, 8.555, 8.756], [-1.162, 1.886, 8.756], [-1.18, 8.762, 8.892], [2.425, 2.093, 8.892], [5.747, 8.762, 8.892], [-5.988, 4.472, 8.924], [-2.665, 11.142, 8.924], [0.94, 4.472, 8.924], [0.047, 11.587, 9.601], [3.652, 4.917, 9.601], [-3.275, 4.917, 9.601], [0.477, 7.528, 9.661], [-6.45, 7.528, 9.661], [7.404, 7.528, 9.661], [2.138, 10.692, 9.783], [5.743, 4.022, 9.783], [-1.184, 4.022, 9.783], [-2.987, 7.224, 9.878], [0.618, 0.554, 9.878], [3.941, 7.224, 9.878], [-1.323, 10.382, 9.99], [2.277, 3.717, 9.972], [-4.652, 3.721, 9.982], [-7.818, 6.317, 10.044], [6.034, 6.32, 10.09], [-0.894, 6.329, 10.069], [1.856, 6.749, 10.681], [-5.079, 6.71, 10.635], [8.778, 6.733, 10.68], [0.414, 9.226, 10.704], [-6.491, 9.249, 10.708], [-2.905, 2.541, 10.717], [3.893, 9.331, 10.947], [-3.053, 9.306, 10.952], [0.556, 2.673, 10.945], [-1.398, 10.754, 12.015], [2.172, 4.173, 11.963], [-4.699, 4.14, 11.983], [2.131, 10.977, 12.213], [5.854, 4.31, 12.388], [-1.111, 4.384, 12.185], [-2.743, 6.633, 12.146], [-9.587, 6.72, 12.123], [4.24, 6.705, 12.179], [0.002, 7.314, 12.688], [-6.964, 7.315, 12.602], [7.02, 7.124, 12.696], [3.791, 9.938, 12.876], [-3.116, 9.781, 12.914], [0.444, 3.354, 12.827], [-4.844, 6.354, 12.831], [9.179, 6.308, 12.904], [2.165, 6.376, 12.901], [0.424, 9.52, 12.971], [3.949, 2.835, 12.974], [-2.973, 2.719, 12.945], [-8.221, 6.092, 13.253], [5.599, 6.078, 13.263], [-1.34, 6.143, 13.266], [2.504, 8.561, 13.3], [-4.521, 8.496, 13.265], [-0.76, 1.918, 13.309], [-1.742, 8.874, 14.126], [1.775, 2.694, 14.191], [5.206, 9.092, 13.966], [-6.332, 5.02, 13.897], [7.802, 4.666, 14.197], [0.517, 5.132, 14.016], [0.332, 11.77, 14.219], [3.634, 4.798, 14.238], [-2.54, 4.452, 14.354], [4.464, 17.166, 15.665], [1.732, 17.572, 15.538], [0.725, 13.248, 15.599], [-1.14, 18.178, 15.569], [-2.142, 14.167, 15.747], [-3.175, 23.196, 15.627], [-3.809, 18.973, 15.582], [-5.061, 14.581, 15.547], [-6.924, 19.474, 15.608], [2.245, 21.986, 15.434], [-0.599, 22.388, 15.735], [6.366, 18.888, 15.683], [3.567, 19.527, 15.617], [2.487, 14.982, 15.599], [0.493, 19.984, 15.627], [-0.277, 15.564, 15.406], [-1.162, 11.673, 15.632], [-2.28, 20.736, 15.612], [-3.015, 16.447, 15.812], [-5.042, 21.52, 15.484], [-6.002, 17.074, 15.528], [-9.0, 17.523, 15.62], [4.862, 19.195, 17.493], [1.999, 19.784, 17.432], [1.181, 15.464, 17.455], [-0.84, 20.309, 17.456], [-1.64, 16.167, 17.501], [7.69, 18.568, 17.542], [-3.692, 21.037, 17.457], [-4.535, 16.766, 17.455], [4.027, 14.921, 17.414], [-7.387, 17.317, 17.414], [-10.248, 17.918, 17.509], [5.862, 16.767, 17.503], [3.001, 17.334, 17.427], [-8.37, 19.704, 17.467], [0.196, 17.876, 17.457], [-0.698, 13.719, 17.512], [-1.839, 22.805, 17.538], [-2.664, 18.61, 17.493], [-3.572, 14.328, 17.497], [-5.509, 19.2, 17.424], [-6.406, 14.955, 17.416], [1.012, 22.151, 17.462], [4.434, 17.04, 19.384], [1.587, 17.647, 19.384], [0.732, 13.402, 19.384], [-1.26, 18.253, 19.384], [-2.115, 14.009, 19.384], [-3.252, 23.104, 19.384], [-4.107, 18.859, 19.384], [-4.961, 14.615, 19.384], [-6.953, 19.466, 19.384], [2.441, 21.891, 19.384], [-0.405, 22.497, 19.384], [6.284, 18.859, 19.384], [3.438, 19.466, 19.384], [2.583, 15.221, 19.384], [0.591, 20.072, 19.384], [-0.264, 15.828, 19.384], [-1.118, 11.583, 19.384], [-2.256, 20.678, 19.384], [-3.111, 16.434, 19.384], [-5.103, 21.285, 19.384], [-5.957, 17.04, 19.384], [-8.804, 17.647, 19.384], [4.861, 19.162, 21.467], [2.014, 19.769, 21.467], [1.159, 15.524, 21.467], [-0.833, 20.375, 21.467], [-1.687, 16.131, 21.467], [7.708, 18.556, 21.467], [-3.679, 20.982, 21.467], [-4.534, 16.737, 21.467], [4.006, 14.918, 21.467], [-7.381, 17.344, 21.467], [-10.227, 17.95, 21.467], [5.857, 16.737, 21.467], [3.01, 17.344, 21.467], [-8.377, 19.769, 21.467], [0.163, 17.95, 21.467], [-0.691, 13.706, 21.467], [-1.829, 22.8, 21.467], [-2.683, 18.556, 21.467], [-3.538, 14.312, 21.467], [-5.53, 19.162, 21.467], [-6.385, 14.918, 21.467], [1.018, 22.194, 21.467]]}, "structure_relaxed_by_DFT": {"cell_angstrom": [[10.249, 6.67, 0.0], [-10.532, 6.67, 0.0], [0.0, 0.0, 26.967]], "elements": ["O", "O", "O", "O", "O", "O", "O", "O", "O", "O", "O", "O", "Ta", "Ta", "Ta", "Y", "Y", "Y", "Y", "Y", "Y", "Ta", "Ta", "Ta", "O", "O", "O", "O", "O", "O", "O", "O", "O", "O", "O", "O", "O", "O", "O", "O", "O", "O", "O", "O", "O", "O", "O", "O", "Ta", "Ta", "Ta", "Y", "Y", "Y", "Y", "Y", "Y", "Ta", "Ta", "Ta", "O", "O", "O", "O", "O", "O", "O", "O", "O", "O", "O", "O", "O", "O", "O", "O", "O", "O", "O", "O", "O", "O", "O", "O", "Ta", "Ta", "Ta", "Y", "Y", "Y", "Y", "Y", "Y", "Ta", "Ta", "Ta", "O", "O", "O", "O", "O", "O", "O", "O", "O", "O", "O", "O", "Cr", "Cr", "Cr", "Cr", "Cr", "Cr", "Cr", "Cr", "Cr", "Cr", "Cr", "Cr", "Cr", "Cr", "Cr", "Cr", "Cr", "Cr", "Cr", "Cr", "Cr", "Cr", "Cr", "Cr", "Cr", "Cr", "Cr", "Cr", "Cr", "Cr", "Cr", "Cr", "Cr", "Cr", "Cr", "Cr", "Cr", "Cr", "Cr", "Cr", "Cr", "Cr", "Cr", "Cr", "Cr", "Cr", "Cr", "Cr", "Cr", "Cr", "Cr", "Cr", "Cr", "Cr", "Cr", "Cr", "Cr", "Cr", "Cr", "Cr", "Cr", "Cr", "Cr", "Cr", "Cr", "Cr", "Cr", "Cr", "Cr", "Cr", "Cr", "Cr", "Cr", "Cr", "Cr", "Cr", "Cr", "Cr", "Cr", "Cr", "Cr", "Cr", "Cr", "Cr", "Cr", "Cr", "Cr", "Cr"], "positions_angstrom": [[-8.37, 6.025, 5.5], [5.484, 6.025, 5.5], [-1.443, 6.025, 5.5], [-4.547, 6.428, 5.918], [9.308, 6.428, 5.918], [2.38, 6.428, 5.918], [0.876, 8.826, 5.817], [-6.051, 8.826, 5.817], [-2.446, 2.156, 5.817], [3.678, 9.265, 6.27], [-3.249, 9.265, 6.27], [0.356, 2.596, 6.27], [0.538, 12.049, 6.612], [4.143, 5.379, 6.612], [-2.784, 5.379, 6.612], [-1.149, 8.42, 6.638], [2.456, 1.751, 6.638], [5.778, 8.42, 6.638], [-6.313, 4.918, 6.705], [7.542, 4.918, 6.705], [0.614, 4.918, 6.705], [2.235, 8.125, 6.784], [-4.692, 8.125, 6.784], [-1.087, 1.455, 6.784], [-0.88, 10.684, 6.606], [2.725, 4.014, 6.606], [-4.202, 4.014, 6.606], [1.849, 11.113, 7.593], [5.454, 4.443, 7.593], [-1.473, 4.443, 7.593], [-2.823, 6.965, 7.666], [-9.751, 6.965, 7.666], [4.104, 6.965, 7.666], [0.487, 7.014, 7.735], [-6.441, 7.014, 7.735], [7.414, 7.014, 7.735], [2.16, 8.555, 8.756], [-4.767, 8.555, 8.756], [-1.162, 1.886, 8.756], [-1.18, 8.762, 8.892], [2.425, 2.093, 8.892], [5.747, 8.762, 8.892], [-5.988, 4.472, 8.924], [-2.665, 11.142, 8.924], [0.94, 4.472, 8.924], [0.047, 11.587, 9.601], [3.652, 4.917, 9.601], [-3.275, 4.917, 9.601], [0.477, 7.528, 9.661], [-6.45, 7.528, 9.661], [7.404, 7.528, 9.661], [2.138, 10.692, 9.783], [5.743, 4.022, 9.783], [-1.184, 4.022, 9.783], [-2.987, 7.224, 9.878], [0.618, 0.554, 9.878], [3.941, 7.224, 9.878], [-1.31, 10.385, 10.016], [2.285, 3.717, 9.977], [-4.644, 3.721, 10.004], [-7.819, 6.315, 10.052], [6.028, 6.329, 10.05], [-0.898, 6.326, 10.047], [1.847, 6.747, 10.666], [-5.078, 6.736, 10.649], [8.762, 6.746, 10.687], [0.384, 9.204, 10.726], [-6.528, 9.216, 10.683], [-2.923, 2.546, 10.705], [3.896, 9.356, 10.934], [-3.008, 9.295, 10.907], [0.617, 2.672, 10.904], [-1.374, 10.81, 11.997], [2.23, 4.213, 11.924], [-4.686, 4.18, 11.964], [2.059, 10.938, 12.2], [5.705, 4.252, 12.058], [-1.151, 4.322, 12.117], [-2.748, 6.582, 12.146], [-9.651, 6.695, 12.11], [4.216, 6.664, 12.1], [-0.027, 7.315, 12.698], [-6.997, 7.367, 12.642], [6.959, 7.245, 12.704], [3.797, 9.936, 12.852], [-3.161, 9.828, 12.801], [0.491, 3.303, 12.793], [-4.851, 6.405, 12.861], [9.101, 6.344, 12.989], [2.145, 6.384, 12.891], [0.348, 9.524, 13.089], [3.94, 2.894, 12.932], [-2.949, 2.776, 12.959], [-8.249, 6.08, 13.201], [5.608, 5.992, 13.158], [-1.308, 6.053, 13.242], [2.527, 8.558, 13.29], [-4.539, 8.595, 13.35], [-0.746, 1.964, 13.254], [-1.97, 8.938, 13.998], [1.852, 2.751, 14.118], [5.174, 9.172, 13.984], [-6.453, 5.059, 13.748], [7.307, 4.854, 13.793], [0.474, 5.034, 13.844], [0.463, 11.743, 14.303], [4.252, 4.736, 14.184], [-2.356, 4.338, 14.461], [4.53, 16.907, 15.827], [1.696, 17.49, 15.78], [0.883, 13.166, 15.758], [-1.194, 18.163, 15.844], [-1.979, 13.894, 15.932], [-2.985, 22.997, 15.87], [-3.82, 18.798, 15.679], [-4.84, 14.464, 15.594], [-6.746, 19.301, 15.66], [2.496, 21.693, 15.502], [-0.228, 22.274, 16.004], [6.602, 18.767, 15.727], [3.675, 19.346, 15.671], [2.595, 14.955, 15.624], [0.678, 19.892, 15.771], [-0.168, 15.503, 15.721], [-0.87, 11.411, 15.876], [-2.106, 20.664, 15.689], [-2.926, 16.267, 15.935], [-4.981, 21.201, 15.617], [-5.739, 16.912, 15.777], [-8.735, 17.436, 15.78], [5.026, 19.032, 17.804], [2.167, 19.603, 17.786], [1.3, 15.327, 17.811], [-0.693, 20.191, 17.872], [-1.521, 15.985, 17.874], [7.858, 18.393, 17.886], [-3.55, 20.842, 17.809], [-4.39, 16.588, 17.832], [4.149, 14.752, 17.778], [-7.228, 17.168, 17.797], [-10.069, 17.797, 17.901], [6.002, 16.594, 17.828], [3.146, 17.178, 17.811], [-8.212, 19.598, 17.808], [0.308, 17.772, 17.834], [-0.537, 13.539, 17.883], [-1.688, 22.644, 17.911], [-2.531, 18.439, 17.866], [-3.41, 14.157, 17.859], [-5.373, 19.022, 17.791], [-6.25, 14.745, 17.766], [1.194, 22.008, 17.847], [4.582, 16.879, 19.911], [1.735, 17.485, 19.911], [0.88, 13.241, 19.911], [-1.112, 18.091, 19.911], [-1.966, 13.847, 19.911], [-3.104, 22.942, 19.911], [-3.959, 18.698, 19.911], [-4.813, 14.453, 19.911], [-6.805, 19.304, 19.911], [2.59, 21.729, 19.911], [-0.257, 22.336, 19.911], [6.432, 18.698, 19.911], [3.586, 19.304, 19.911], [2.731, 15.06, 19.911], [0.739, 19.91, 19.911], [-0.116, 15.666, 19.911], [-0.97, 11.422, 19.911], [-2.108, 20.517, 19.911], [-2.962, 16.272, 19.911], [-4.955, 21.123, 19.911], [-5.809, 16.879, 19.911], [-8.656, 17.485, 19.911], [5.009, 19.001, 21.994], [2.162, 19.607, 21.994], [1.308, 15.363, 21.994], [-0.685, 20.214, 21.994], [-1.539, 15.969, 21.994], [7.856, 18.394, 21.994], [-3.531, 20.82, 21.994], [-4.386, 16.576, 21.994], [4.154, 14.756, 21.994], [-7.233, 17.182, 21.994], [-10.079, 17.788, 21.994], [6.005, 16.576, 21.994], [3.158, 17.182, 21.994], [-8.229, 19.607, 21.994], [0.312, 17.788, 21.994], [-0.543, 13.544, 21.994], [-1.681, 22.639, 21.994], [-2.535, 18.394, 21.994], [-3.39, 14.15, 21.994], [-5.382, 19.001, 21.994], [-6.236, 14.756, 21.994], [1.166, 22.032, 21.994]]}, "notes_on_the_results": {"warnings": ["The ceramic's top, from which the height is taken, is at its highest O, and 0.30 Å above the bare face's. Of the atoms in its outer 1 Å, 5 of 12 O have risen by 0.13 to 0.30 Å, 2 of 2 Ta have risen by 0.16 to 0.20 Å and 2 of 12 O have sunk by 0.12 to 0.15 Å. The rest have kept their heights within 0.1 Å."]}, "run_times": ["search of a film's placings with PET-MAD (196 atoms): 333 s on 16 vCPUs (AMD EPYC).", "r²SCAN+rVV10 relaxation of a slab in our DFT code, 2 runs (196 atoms): 2,733 to 5,004 s each on 60 vCPUs (Intel Xeon).", "r²SCAN+rVV10 relaxation of a slab in our DFT code, 6 runs (88 to 108 atoms): 65 to 2,084 s each on 16 vCPUs (AMD EPYC).", "r²SCAN+rVV10 levels of a slab in our DFT code (196 atoms): 281 s on 60 vCPUs (Intel Xeon)."]}